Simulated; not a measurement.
{"formula": "BiTaW2O10", "space_group": "Amm2", "property": "elastic stiffness", "method": {"name": "r²SCAN, from the stresses under small strains with the atoms relaxed, at 0 K", "program": "dft", "known_error": "In our tests of r²SCAN on semiconductors and insulators without moments, the bulk modulus was typically 6% from the measured one (167 crystals), and the shear modulus 4%, mostly too high (57)."}, "notes": ["The values leave out spin–orbit coupling.", "The remaining notes are on the crystal's structure and ground state.", "The gap in r²SCAN is typically 20 to 30% too narrow, by our tests."], "caution": "Some of these results are doubtful; see the notes after them.", "values": {"bulk_modulus_GPa": null, "shear_modulus_GPa": null, "young_modulus_GPa": null, "poisson_ratio": null, "elastically_stable": null, "elastic_constants_GPa": null, "density_g_per_cm3": 8.06}, "measured": ["Measured on BiTaW2O10 (P-62m): density 8300 kg/m³.", "Measured on BiTaW2O10 (P-62m): density 8300 kg/m³, or 8.3 g/cm³."], "structure": {"cell": {"a": 3.77, "b": 12.885, "c": 7.786}, "sites": [["Bi", "2a", 0, 0, 0], ["Ta", "2a", 0, 0, 0.4768], ["W", "4d", 0, 0.2454, 0.7435], ["O", "2b", 0.5, 0, 0.4343], ["O", "2b", 0.5, 0, 0.8745], ["O", "4d", 0, 0.1128, 0.2775], ["O", "4d", 0, 0.1126, 0.636], ["O", "4d", 0, 0.2017, 0.9607], ["O", "4e", 0.5, 0.2521, 0.2127]], "relaxed_in": "r²SCAN", "starting_structure": "a calculated one from the Alexandria database"}, "ground_state": {"method": "r²SCAN", "program": "dft", "energy_above_hull_meV_per_atom": 101, "magnetic_order": "none"}, "notes_on_the_results": {"notes": ["A strain of about 1% moves atoms by up to 0.15 Å, which gains up to 3 meV per atom, so the crystal is unstable or nearly so, and there are no reliable elastic constants.", "A linear fit to the stresses all the same gives, in GPa, C₁₁ = 399, C₁₂ = 119, C₁₃ = 105, C₂₂ = 260, C₂₃ = 97.9, C₃₃ = 117, C₄₄ = 67.7, C₅₅ = 19.4, C₆₆ = 60.5 (atoms relaxed under strains of about 1%, x along a and y in the plane of a and b). Hill's mean of those gives a bulk modulus of 136 GPa and a shear modulus of 50.1 GPa. These numbers may be far off, and don't count as results."]}, "run_times": {"this_property": ["r²SCAN relaxation in a fixed cell for the elastic constants, 6 runs (14 atoms, 120 k-points): from 23 s to 42 s (both of those: 9 steps) on 16 vCPUs (Intel Xeon), summing to 3.0 min.", "r²SCAN single point for the elastic constants (14 atoms, 120 k-points): 18 s on 4 vCPUs (Intel Xeon).", "Together these used 48 vCPU-minutes."]}}